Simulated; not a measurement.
{"formula": "MgGeTe2", "space_group": "R-3m", "property": "point defect", "of": {"defect": "Ga on Ge's site"}, "method": {"name": "r²SCAN+rVV10 supercell at one k-point, searched from several starting structures in PBEsol, corrected for its size, and set against HSE06's band edges", "program": "VASP 6.6.1, with our DFT code for the band edges and the permittivity, and pydefect 0.10.1 for the correction"}, "notes": ["Only the nearest neighbours are listed, so longer bonds may be left out."], "caution": "Some of these results are doubtful; see the notes after them.", "structure": {"cell": {"a": 4.226, "c": 20.531}, "sites": [["Mg", "3a", 0, 0, 0], ["Ge", "3b", 0, 0, 0.5], ["Te", "6c", 0, 0, 0.2508]], "relaxed_in": "r²SCAN+rVV10", "starting_structure": "a calculated one from the Alexandria database"}, "values": {"host_band_gap_eV": 0.63, "stable_charges": [1, -1], "further_charges_may_be_stable": true, "transition_levels": [{"charges": "+1/-1", "above_valence_band_eV": 0.3, "below_conduction_band_eV": 0.33}], "formation_energy_with_fermi_level_at_valence_band_top_eV": {"+1": 0.16, "0": 0.48, "-1": 0.76}, "formation_energy_with_fermi_level_in_mid_gap_eV": 0.45, "growth_for_these_energies": {"favours_the_defect": "most", "chemical_potentials_from_elements_at_0_K_eV": {"Ga": -0.77, "Ge": 0.0}, "in_equilibrium_with": ["the phases into which the crystal would decompose, in its place", "elemental Ge", "solid GeTe from Alexandria", "solid MgTe from the Materials Project", "solid MgGa₂Te₄ (structure by analogy)"]}, "capture_of_a_carrier": {"charge_before": 0, "captures": "electron", "zero_phonon_line_eV": 0.34, "relaxation_energy_eV": 0.16, "mean_phonon_energy_meV": null, "huang_rhys_factor": null, "classical_barrier_to_nonradiative_capture_eV": null, "emission_peak_if_radiative_eV": null, "emission_width_at_300_K_eV": null}}, "ground_state": {"method": "r²SCAN+rVV10", "program": "our DFT code", "energy_above_hull_meV_per_atom": 80, "magnetic_order": "none"}, "notes_on_the_results": {"notes": ["Charges from +1 to −1 were calculated, in a supercell of 48 atoms whose images lie 11.1 Å apart. There, at one mean-value k-point, away from Γ, VASP relaxed eight defect structures with PBEsol, and then, with r²SCAN+rVV10, the best at each charge that the defect held. A relaxation stops, often at its first step in the second functional, once it is predicted to gain under 4 meV more in the first or 8 meV in the second, and that gain is counted. One that runs out of steps may have up to 50 meV left. The size correction (after Kumagai and Oba) uses a static permittivity of 61 to over 200 by axis.", "Aligned by the mean electrostatic potential, HSE06's valence-band top lies 0.19 eV below r²SCAN+rVV10's, and its conduction-band bottom 0.02 eV above r²SCAN+rVV10's, whose gap is 0.42 eV with the supercell's settings. These values leave out spin–orbit coupling, which narrows the ground state's gap by 0.07 eV. Unless it is said below, a deep level stays put while those edges move, so its depth changes by that edge's shift.", "The level (+1/−1) takes more than one electron at once, but there the charge 0 lies 0.01 eV higher, so near that a negative U isn't shown.", "At a charge of −1, it has 6 Te at 3.09 to 3.12 Å, where Ge had 6 Te at 2.99 Å. At a charge of +1, it has 6 Te at 2.92 to 2.99 Å, where Ge had 6 Te at 2.99 Å.", "These energies put the crystal 80 meV per atom above its competing phases of other formulas, so it is taken as level with them, which narrows the chemical potentials' range or fixes them.", "At a charge of 0 the defect can capture an electron from the conduction-band bottom, which frees 0.34 eV. The atoms then move, by 2.1 amu^½ Å in mass-weighted distance, and give 0.16 eV to phonons, so the emission peaks at 0.18 eV. Of that relaxation, 0.09 eV is the correction for the cell's size, mostly for the ions' polarisation beyond it. The motion and its forces are only those within the cell. They relax too little within the cell for the phonons' energy to be told from noise, but by a classical estimate the band is 0.21 eV wide at half its height at 300 K. As it came, that energy is 17 meV, for a Huang–Rhys factor of 9.2, which is only for information. The two states' parabolas cross 0.05 eV up, which is the classical barrier to capture without light. Any error in HSE06's gap passes into these energies. This capture is at the level (0/−1), 0.29 eV above the valence-band top and 0.34 eV below the conduction-band bottom. That isn't among the levels above, since the state at a charge of 0 misses being stable by 0.01 eV where it comes nearest. In that state, with one unpaired electron, it has 6 Te at 3.02 to 3.05 Å, where Ge had 6 Te at 2.99 Å. With so little relaxation the barrier can't be told from noise either. By these energies so much of what the capture frees goes to phonons that it would hardly give light, so its peak and width are only for information. In our tests in GaN, this method's emission peaks were 0.15 to 0.9 eV too low.", "Not every starting structure settled in the search for a distortion that traps a hole at a charge of −1, so a lower state at a charge of 0 may have been missed.", "No growth is in equilibrium with so unstable a crystal. Its own atoms' chemical potentials are on average 0.08 eV higher than those that are used, and one element's may be many times that, which would shift the formation energies, but not the levels.", "The remaining notes are on the crystal's structure and ground state.", "In r²SCAN+rVV10, a gap as narrow as this crystal's is often half the real one, or less."], "on_the_method": {"known_error": "Twenty donors' levels were 0.15 eV from measured ones on average, but the seven deeper than 0.1 eV were 0.4 off and the worst 1.4; formation energies were 0.5 eV off for Schottky and Frenkel pairs, nearly all in halides, and a like calculation of neutral oxygen vacancies was 0.8 eV off."}}, "run_times": {"this_property": ["Our DFT code, r²SCAN single point, 2 runs (4 atoms): 5 s (108 k-points) and 5 s (392 k-points) on 4 vCPUs (AMD EPYC).", "Our DFT code, r²SCAN single point with band energies, 5 runs (4 atoms): from 5 s (242 k-points, bands at 19 k-points) to 9 s (242 k-points, bands at 150 k-points) on 4 vCPUs, summing to 33 s.", "Our DFT code, HSE06 single point with band energies (4 atoms, 196 k-points, bands at 7 k-points): 70 s on 16 vCPUs (Intel Xeon).", "Our DFT code, r²SCAN DFPT Γ-point phonons, permittivity and Born charges with their ground state (4 atoms, 196 k-points, 784-point k-mesh for the density and further k-points of its own for the field's response): 92 s on 4 vCPUs (Intel Xeon).", "Our DFT code, r²SCAN DFPT Γ-point phonons with their ground state (4 atoms, 500 k-points): 17 s on 16 vCPUs (Intel Xeon).", "pydefect, finite-size charge corrections, 10 runs: 2 to 3 s each on 4 vCPUs (AMD EPYC), summing to 27 s.", "Its runs, timed or not, include those on the perfect crystal, and any on an element, but not those behind its hull of competing phases."]}}